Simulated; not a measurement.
{"formula": "BS2", "space_group": "P2_1/c", "property": "dielectric response", "method": {"name": "r²SCAN perturbation theory for the field, and r²SCAN+rVV10 finite displacements for the vibrations, at 0 K", "program": "dft", "known_error": "In our tests against measurements, in r²SCAN, electronic permittivities of main-group and closed-shell compounds were typically 4% too high (65 crystals), and static ones under 20 were 4% off (85, mostly measured at room temperature)."}, "notes": ["The indices and the reflectance, at normal incidence, hold well below the gap and above the vibrations, and the polarisability is by Clausius and Mossotti's relation. A single permittivity is a mean over directions, and the single index and the reflectance follow from the mean electronic permittivity. The principal indices are listed lowest first, and the birefringence is their spread.", "Tensors have x along a and y in the plane of a and b, and a Born tensor is that of the atom at its site's listed position, with a row for each direction of the field. An element's sites are numbered in the structure's order.", "The listed frequencies are harmonic, at Γ and transverse, with each degenerate set given once. Stability away from Γ wasn't calculated.", "The remaining notes are on the crystal's structure and ground state.", "The gap in r²SCAN+rVV10 is typically 20 to 30% too narrow, by our tests."], "structure": {"cell": {"a": 6.806, "b": 10.544, "c": 7.683, "beta": 117.68}, "sites": [["B", "4e", 0.02, 0.1344, 0.2516], ["B", "4e", 0.1728, 0.6334, 0.7655], ["S", "4e", 0.0832, 0.1977, 0.759], ["S", "4e", 0.2451, 0.5857, 0.2753], ["S", "4e", 0.245, 0.0329, 0.2728], ["S", "4e", 0.3886, 0.7393, 0.7845]], "relaxed_in": "r²SCAN+rVV10", "starting_structure": "a calculated one from the Materials Cloud three-dimensional crystals database, as copied in the data set Massive Atomic Diversity"}, "values": {"static_permittivity": 4.63, "electronic_permittivity": 4.27, "ionic_permittivity": 0.36, "refractive_index": 2.07, "principal_refractive_indices": [1.7, 2.033, 2.404], "birefringence": 0.704, "reflectance_below_the_gap": 0.121, "electronic_polarisability_Å3_per_formula_unit": 7.6, "static_permittivity_tensor": [[4.29, 0, 0.09], [0, 6.67, 0], [0.09, 0, 2.93]], "electronic_permittivity_tensor": [[4.12, 0, 0.09], [0, 5.78, 0], [0.09, 0, 2.9]], "born_charges_e": [{"site": "B1", "mean": 1.19, "tensor": [[1.36, -0.42, 0.05], [-1.36, 2.03, -0.19], [0.06, -0.07, 0.18]]}, {"site": "B2", "mean": 1.18, "tensor": [[0.86, 0.02, -0.07], [-0.34, 2.52, -0.03], [0.01, 0, 0.17]]}, {"site": "S1", "mean": -0.79, "tensor": [[-0.57, -0.37, 0.02], [-0.68, -1.72, -0.06], [-0.01, -0.04, -0.1]]}, {"site": "S2", "mean": -0.2, "tensor": [[-0.69, 0.34, -0.06], [-0.25, 0.21, -0.03], [-0.03, 0.01, -0.12]]}, {"site": "S3", "mean": -1.0, "tensor": [[-0.61, 0.45, 0.01], [0.73, -2.26, 0.09], [-0.01, 0.05, -0.15]]}, {"site": "S4", "mean": -0.38, "tensor": [[-0.35, -0.13, 0.05], [-0.56, -0.78, -0.1], [-0.02, -0.03, 0.01]]}], "infrared_active_frequencies_cm-1": [57, 73, 77, 106, 107, 111, 136, 142, 167, 171, 207, 315, 331, 332, 344, 365, 380, 396, 400, 442, 455, 457, 491, 511, 518, 840, 852, 883, 901, 945, 955, 963, 1009], "permittivity_that_each_adds": [0.0, 0.0, 0.0, 0.0, 0.0, 0.0, 0.0, 0.0, 0.01, 0.0, 0.0, 0.0, 0.0, 0.0, 0.0, 0.0, 0.01, 0.0, 0.0, 0.0, 0.0, 0.0, 0.0, 0.01, 0.0, 0.26, 0.01, 0.01, 0.0, 0.01, 0.0, 0.0, 0.02], "other_optical_frequencies_cm-1": [46, 49, 53, 74, 85, 98, 100, 109, 118, 136, 143, 164, 173, 206, 318, 330, 332, 346, 369, 378, 395, 398, 443, 454, 457, 492, 511, 518, 842, 847, 888, 908, 927, 954, 966, 1006], "highest_polar_longitudinal_frequency_cm-1": 1017}, "ground_state": {"method": "r²SCAN+rVV10", "program": "dft", "energy_above_hull_meV_per_atom": 0, "magnetic_order": "none"}, "notes_on_the_results": {"notes": ["Of the 0.36 that the ions add to the mean permittivity, 0.26 comes from the vibration at 840 cm⁻¹ (kinetic energy 81% B and 19% S). The polar vibrations' mean frequency, weighted by what each adds and taken over inverse squares, is 762 cm⁻¹. That leaves out those under 331 cm⁻¹, which together add only 0.02.", "The lowest optical vibration's kinetic energy is 89% S and 11% B, and the highest one's 85% B and 15% S.", "The structure's symmetry forbids piezoelectricity."]}, "run_times": {"this_property": ["r²SCAN+rVV10 finite-difference Γ-point phonons with their ground state (24 atoms, 32 k-points): 2.6 min on 16 vCPUs (AMD EPYC).", "r²SCAN DFPT permittivity and Born charges with their ground state (24 atoms, 32 k-points, 32-point k-mesh for the density and further k-points of its own for the field's response): 18 s on 16 vCPUs (AMD EPYC).", "Together these used 46 vCPU-minutes."]}}